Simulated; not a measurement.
{"formula": "Ni8Pt2Ge", "space_group": "C2/m", "property": "Bader charges", "method": {"name": "r²SCAN, with Bader's analysis of the density", "program": "our DFT code", "known_error": "In our tests on over 100 crystals, our DFT code's and VASP's mean charges of an element differed by 0.01 e in the median, and by about 0.3 e at most, in perchlorates, where our DFT code's match a calculation with all the electrons."}, "notes": ["Sites are numbered by element in the order of the structure's list, and are given only where an element's atoms differ by 0.05 e or more.", "A Bader charge is not an oxidation state: in a salt it's usually smaller, and in an alloy it also counts how the atoms share the space.", "Our own script averages the atoms' charges, and gives any maximum of the density on a bond between two like atoms of a non-metal or metalloid to those atoms.", "Electrons between the atoms, as in an electride, count as an atom's unless the density has a maximum there.", "The values leave out spin–orbit coupling.", "The remaining notes are on the crystal's structure and ground state.", "r²SCAN can give a metal moments that are too large, or that the real one lacks, and can choose the wrong order."], "structure": {"cell": {"a": 12.922, "b": 3.627, "c": 5.713, "beta": 106.16}, "sites": [["Ni", "4i", 0.0861, 0, 0.4453], ["Ni", "4i", 0.176, 0, 0.9099], ["Ni", "4i", 0.3675, 0, 0.8268], ["Ni", "4i", 0.4585, 0, 0.2749], ["Pt", "4i", 0.2779, 0, 0.355], ["Ge", "2a", 0, 0, 0]], "relaxed_in": "r²SCAN", "starting_structure": "a calculated one from the Alexandria database"}, "values": {"mean_charges_e": {"Ni": 0.11, "Pt": -0.54, "Ge": 0.18}, "charges_of_unlike_sites_e": {"Ni1": 0.13, "Ni2": 0.16, "Ni3": 0.11, "Ni4": 0.06}, "mean_basin_volumes_Å3": {"Ni": 10.4, "Pt": 16.2, "Ge": 12.6}}, "ground_state": {"method": "r²SCAN", "program": "our DFT code", "energy_above_hull_meV_per_atom": 39, "magnetic_order": "ferromagnetic"}, "run_times": {"this_property": ["Our DFT code, r²SCAN single point with Bader charges (11 atoms, 768 k-points, spin-polarised): 2.4 min on 16 vCPUs (AMD EPYC)."]}}